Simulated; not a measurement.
{"formula": "CuGaSeS", "space_group": "I2_12_12_1", "property": "second-order optical susceptibility", "method": {"name": "r²SCAN perturbation theory to third order, for the electrons at low frequency with the ions held", "program": "The DFT code, with our own scripts for the figures over directions", "known_error": "In our tests on CdTe, ZnGeP₂, GaAs and ZnO, whose gaps in r²SCAN are under 1.5 eV, the largest entries were 1.2, 1.2, 1.35 and 3.2 times those measured with infrared light (ZnO's by Zu et al., arXiv:2304.14532), and a smaller entry was far rougher."}, "notes": ["The response has local fields but no excitons, and keeps r²SCAN's own gap, which is about 0.9 eV on its k-mesh, though a mesh can miss the band edges.", "d is half of χ⁽²⁾, in Voigt's notation with x, y and z along a, b and c. Symmetry, and Kleinman's at low frequency, gives the entries that aren't listed, and all change sign in the inverted crystal.", "A powder's d is Kurtz and Perry's root mean square over orientations, which ignores phase matching. The largest d is a size, without its sign.", "Copper's filled 3d levels lie too high in r²SCAN, which often makes the gap far too narrow, so the electrons' response may be several times too large.", "A direction in square brackets is a lattice vector's.", "The remaining notes are on the crystal's structure and ground state.", "r²SCAN puts Cu's and Ag's filled d levels too high, so such a compound's gap is typically 0.6 to 1.1 eV too narrow, and can close."], "structure": {"cell": {"a": 5.437, "b": 5.477, "c": 10.821}, "sites": [["Cu", "4c", 0, 0.25, 0.1101], ["Ga", "4c", 0, 0.25, 0.6216], ["Se", "4a", 0.7593, 0, 0.25], ["S", "4b", 0.25, 0.9949, 0]], "relaxed_in": "r²SCAN", "starting_structure": "a calculated one from the Materials Project"}, "values": {"powder_d_pm_per_V": 27.4, "largest_d_with_pump_and_harmonic_polarised_alike_pm_per_V": 37.5, "light_polarised_for_that_d": "along [221]", "d_pm_per_V": {"d14": 32.5}, "refractive_indices_for_light_polarised": {"along a": 2.894, "along b": 2.885, "along c": 2.89}, "miller_ratio_pm_per_V": 0.069}, "ground_state": {"method": "r²SCAN", "program": "dft", "energy_above_hull_meV_per_atom": 8, "magnetic_order": "none"}, "notes_on_the_results": {"notes": ["Miller's ratio is the powder's d over the cube of the mean linear susceptibility. The run bounds its own numerical error at 0.03 pm/V in an entry of d."]}, "run_times": {"this_property": ["r²SCAN DFPT Raman tensors and χ⁽²⁾ with their ground state (8 atoms, 5×5×5 k-mesh, 11×11×11 k-mesh for the density and further k-points of its own for the field's response): 12 min on 16 vCPUs (AMD EPYC)."]}}